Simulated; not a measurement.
{"formula": "EuCu4As2", "space_group": "R-3m", "property": "optical response and colour of a metal", "method": {"name": "r²SCAN", "program": "dft", "known_error": "In our tests on 21 metals, its reflectance near 633 nm missed the measured one by 4 percentage points in the median, but by 19 to 28 in copper, TiN and AuAl₂, and in an earlier test by 38 in VN."}, "notes": ["The spectrum is that of independent particles, without local fields or spin–orbit coupling. The free electrons' damping isn't calculated, but taken as 0.1 eV. The transitions between bands are smeared by 0.1 eV, and their lifetimes, which would smooth peaks and dips, are left out.", "A reflectance is a flat surface's at normal incidence, and the colour is that of its mirror reflection in daylight. They and ε are means over polarisations. The film is free-standing and has that mean ε, and the sunlight is AM1.5G. The sphere is far smaller than the wavelength, and a value for a range is a mean over photon energy.", "r²SCAN puts the filled d bands of Cu too high, so any transitions from them begin too low, in a true metal by some tenths of an eV. These are the figures of the magnetic order that is given, and can change much with that order. The plasma energy and colour can be far off if the moments are false. r²SCAN misplaces the f levels of Eu, so the transitions from or to them are unreliable.", "The lowest plasmon is taken as the first energy at which ε₁ rises through zero with an ε₂ under 2, or under 5 if that zero is sharp. The strongest peak of energy loss can lie far higher. Over 8 eV ε₁ often grazes zero, so the plasmon can be many eV wide, and another zero could have counted. Its energy hasn't been tested against measurement.", "The remaining notes are on the crystal's structure and ground state.", "r²SCAN puts Eu's filled 4f levels too high, which narrows the gap of a compound of divalent Eu or closes it, and its volume can be 5% too small. It also binds trivalent Eu too weakly, by about 0.6 eV for each Eu atom beyond its usual error, in our test against measurement.", "A non-collinear magnetic order, of which none was calculated, may be lower.", "r²SCAN can choose the wrong magnetic order in a metal."], "structure": {"cell": {"a": 4.131, "c": 23.011}, "sites": [["Eu", "3a", 0, 0, 0], ["Cu", "6c", 0, 0, 0.1459], ["Cu", "6c", 0, 0, 0.4402], ["As", "6c", 0, 0, 0.2513]], "relaxed_in": "r²SCAN", "starting_structure": "a measured one from the Crystallography Open Database"}, "values": {"unscreened_plasma_energy_of_free_electrons_eV": 3.38, "polarisation_of_plasmon_and_onset": "none, as they are those of the mean ε", "lowest_plasmon_eV": 15.06, "interband_onset_eV": null, "reflectance_percent": {"450 nm": 43, "550 nm": 46, "633 nm": 45, "650 nm": 45}, "permittivity_at_633_nm": {"ε1": 9.0, "ε2": 17}, "interband_ε2": {"0.5 eV": 23, "0.75 eV": 20, "1 eV": 11, "1.25 eV": 8.3, "1.5 eV": 10, "2 eV": 17, "3 eV": 12, "5 eV": 8.0}, "colour_CIELAB": {"L*": 73, "a*": -1, "b*": 3, "C*": 3}, "sunlight_absorbed_by_an_opaque_piece_percent": 55, "daylight_through_a_10_nm_film_percent": 27, "width_of_hyperbolic_range_eV": 0.0, "absorption_of_a_small_sphere_in_water_um2_per_um3": {"400 to 700 nm": 14, "700 to 1350 nm": 6.6}, "mean_interband_ε2_from_800_to_2500_nm": 14}, "ground_state": {"method": "r²SCAN", "program": "dft", "energy_above_hull_meV_per_atom": 24, "magnetic_order": "ferromagnetic"}, "notes_on_the_results": {"notes": ["The free electrons' plasma energy is 3.38 eV (3.3 across c and 3.5 along c). The mean ε₁ first rises through zero at 1.04 eV, but with an ε₂ of 12 that is too damped to count as a plasmon. The lowest zero that is sharp, or has little loss, is the plasmon at 15.06 eV.", "Up to 8 eV, the mean ε₂ of the transitions between bands has a local peak of 17 at 2.1 eV. It is already over 1 at 0.3 eV, the lowest energy that is looked at, so no onset is given. A clear window, in which it stays under 1 just above the plasmon, is looked for only where the plasmon lies under 5 eV.", "Between 0.5 and 5 eV, a small sphere of it in water absorbs with its most prominent peak at 1.09 eV, where its cross-section for each volume is 8.9 μm² per μm³ and ε is −0.06 + 9.8i for the polarisation that absorbs most. By 5 eV that cross-section has risen further, to 54. The sphere's plasmon needs ε₁ near −3.5 and a small ε₂.", "From 5.62 eV to 5.85 eV, ε₁ is negative for one polarisation and positive for another, and that is the widest of several such stretches. But to count as hyperbolic it has to be larger in size than ε₂ in both, and no such range is 0.05 eV wide. Within that stretch it comes nearest at 5.72 eV, where ε is −0.39 + 7.5i across c and 0.47 + 8.5i along c."]}, "run_times": {"this_property": ["r²SCAN single point with independent-particle optics (7 atoms, 864 k-points, 47 empty bands, spin-polarised): 45 min on 4 vCPUs (AMD EPYC)."]}}